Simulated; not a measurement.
{"material": "Fm-3m Cu(110) on R-3m HgIn(01-12)", "family": "joints between two conductors", "design": {"substrate": "HgIn", "film": "Cu", "fit": 1}, "method": "One abrupt interface between two stoichiometric slabs in vacuum, at 0 K, with the film strained to the substrate. Indices are on the axes of each space group's standard setting. Each crystal was relaxed beforehand in r²SCAN+rVV10 in VASP. The learned potential PET-MAD ranked its faces and endings, and with D3 chose the arrangement, and but for magnetic metals and some other magnets set the film's thinning and inner displacements and each slab's far face, which DFT holds as they are. r²SCAN+rVV10 in our DFT code (PAW, 480 eV, dipole correction) relaxed up to 6 Å on each side of the interface, and the same atoms of each slab alone, for up to three pairs of endings. The values are those of the pair with the highest work of separation less the cost of its two cuts, which is the potential's less what the bare slabs gain in DFT.", "check_against_measurements": {"summary": "The works were compared with published values for 30 pairs. The 6 pairs of solid elements, whose values rest on estimated surface energies, were 0.27 J/m² off (root mean square), but the 24 of a metal on a carbide, nitride or boride, mostly measured as liquid drops and then raised by 28% (the median by which the solid metals' calculated surface energies exceed their liquids' measured surface tensions), were 1.3 J/m² too high on average, and their differences hardly beat predicting none (1.15 against 1.26 J/m²). The work functions of 41 faces, nearly all of elements, were 0.31 eV off, and 0.11 eV too low on average. Works between other compounds, and the distance, are unchecked. About a fifth of the library was added after this comparison: most of its magnets, ordered alloys and semimetals, every crystal of over 24 atoms, and those with Pr, Nd or a noble gas.", "properties": {"work of separation": {"bar": "missed, with an error in a change of 1.18 J/m², against a bar of 0.45 and 1.44 for predicting no change", "least_change_taken_as_resolved": "1.45 J/m²"}, "contact potential": {"bar": "missed, with an error in a change of 0.41 eV, against a bar of 0.30 and 0.82 for predicting no change", "least_change_taken_as_resolved": "0.45 eV"}}}, "warnings": ["Nothing tests how far the two crystals would react in time, or whether this interface could be grown. Other faces, endings or oxygen contents can give very different values."], "caution": "Some of these results are doubtful; see the notes after them.", "substrate": {"formula": "HgIn", "space_group": "R-3m", "lattice_lengths_A": [3.67, 3.67, 12.975], "face": "(01-12)", "cells_in_the_ending": 1, "outer_planes_before_relaxing": "HgIn, HgIn at 2.9 Å", "on_the_relaxed_bare_face": "each element's outermost atom lies at a depth of 0.0 Å for Hg and 0.3 Å for In", "bare_work_function_eV": 4.05}, "film": {"formula": "Cu", "space_group": "Fm-3m", "lattice_lengths_A": [3.569, 3.569, 3.569], "face": "(110)", "cells_in_the_ending": 1, "outer_planes_before_relaxing": "Cu, Cu at 1.3 Å, Cu at 2.5 Å", "note": "The lattice lengths are the unstrained crystal's, and the bare levels the strained film's.", "bare_work_function_eV": 4.58}, "fit": "2 cells of Cu(110) on 1 of HgIn(01-12), with [001] along [2-1-10], in 17.7 Å² and 30 atoms; the film is strained by +2.8% and −4.6% in the plane and +0.0% along its normal", "values": {"work_of_separation_J_per_m2": 2.26, "shortest_distance_across_A": 2.67, "contact_potential_eV": 0.53}, "standard_errors": {}, "definitions": {"work_of_separation_J_per_m2": "The energy to part the interface into two relaxed slabs, with the film still strained.", "shortest_distance_across_A": "The shortest distance between an atom of the substrate and one of the film.", "contact_potential_eV": "The film's work function less the substrate's, on the bare faces that join."}, "search": ["the learned potential PET-MAD, with D3's dispersion, relaxed 32 placings, and has a work of separation of 2.35 J/m² for this one", "HgIn ends, before relaxing and in one cell of its face, in HgIn, HgIn at 2.9 Å"], "other_endings": [], "bonding": "shortest distance across 2.67 Å (Cu–Hg, the film's atom first); contacts within 1.17 times their covalent radii and 0.7 Å of both atoms' shortest: Cu–Hg 11.3 per nm² at 2.67 Å, Cu–In 28.3 per nm² at 2.75–2.89 Å", "structure": {"cell_A": [[3.67, 0.0, 0.0], [0.0, 4.816, 0.0], [0.0, 0.0, 38.4]], "symbols": "Hg In Hg In Hg In Hg In Hg In Cu Cu Cu Cu Cu Cu Cu Cu Cu Cu Cu Cu Cu Cu Cu Cu Cu Cu Cu Cu", "substrate_atoms": 10, "positions_from_the_learned_potential_A": [[0.01, 4.58, 6.92], [1.85, 2.18, 7.24], [1.82, 0.67, 9.88], [3.66, 3.11, 9.97], [0.0, 2.02, 12.73], [1.84, 4.43, 12.73], [1.18, 3.25, 15.85], [2.91, 0.92, 15.33], [3.55, 0.16, 18.01], [1.75, 2.55, 18.78], [1.74, 2.55, 31.48], [3.58, 1.35, 30.36], [1.74, 2.56, 29.05], [3.58, 1.35, 27.82], [1.74, 2.56, 26.59], [3.58, 1.36, 25.34], [1.74, 2.57, 24.1], [3.58, 1.35, 22.85], [1.75, 2.56, 21.61], [3.58, 1.35, 20.39], [1.74, 0.14, 31.48], [3.58, 3.76, 30.36], [1.74, 0.15, 29.05], [3.58, 3.76, 27.82], [1.74, 0.15, 26.59], [3.58, 3.76, 25.34], [1.74, 0.15, 24.1], [3.58, 3.76, 22.85], [1.74, 0.15, 21.6], [3.58, 3.76, 20.39]], "relaxed_positions_A": [[0.01, 4.58, 6.92], [1.85, 2.18, 7.24], [1.82, 0.67, 9.88], [3.66, 3.11, 9.97], [0.0, 2.02, 12.73], [1.84, 4.43, 12.73], [1.24, 3.4, 15.7], [2.97, 1.07, 15.38], [3.54, 0.12, 18.0], [1.71, 2.54, 18.72], [1.73, 2.55, 31.57], [3.56, 1.35, 30.44], [1.73, 2.56, 29.14], [3.56, 1.35, 27.91], [1.73, 2.55, 26.67], [3.56, 1.35, 25.4], [1.73, 2.55, 24.13], [3.56, 1.34, 22.88], [1.72, 2.54, 21.62], [3.56, 1.33, 20.39], [1.73, 0.14, 31.57], [3.56, 3.76, 30.44], [1.73, 0.15, 29.14], [3.56, 3.76, 27.91], [1.73, 0.15, 26.67], [3.56, 3.76, 25.41], [1.73, 0.14, 24.14], [3.56, 3.75, 22.88], [1.72, 0.14, 21.62], [3.56, 3.75, 20.39]], "largest_force_eV_per_A": 0.021}, "notes_on_the_results": {"warnings": ["In the joined cell, through much of the slab of HgIn, some distances between neighbours have changed by about 0.6 Å beyond any strain, so it may no longer have the structure that is named."]}, "run_times": ["structure search with the learned potential PET-MAD and D3 (30 atoms): 106 s on 16 vCPUs (AMD EPYC).", "r²SCAN+rVV10 relaxation of a slab in our DFT code, 3 runs (10 to 30 atoms): 45 to 70 s each on 16 vCPUs (Intel Xeon).", "r²SCAN+rVV10 single point of a slab in our DFT code, 3 runs (10 to 30 atoms): 22 to 73 s each on 16 vCPUs (Intel Xeon)."]}